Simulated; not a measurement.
{"formula": "BaGeF6", "space_group": "R-3m", "property": "effective masses", "method": {"name": "r²SCAN without spin–orbit coupling or phonons, as the bare bands' conductivity masses, averaged over each edge's carriers at 300 K", "program": "The DFT code and BoltzTraP2 26.3.1"}, "notes": ["A carrier's mass is the harmonic mean over directions.", "The distance to the next band is the least at one k-point, among the states within 0.1 eV of the edge.", "The remaining notes are on the crystal's structure and ground state.", "The gap of a halide in r²SCAN is typically 25 to 35% too narrow, by our tests."], "caution": "Some of these results are doubtful; see the notes after them.", "values": {"electron_mass_mₑ": 0.62, "electron_masses_by_direction_mₑ": {"in the ab plane": 0.6, "along c": 0.65}, "electron_density_of_states_mass_mₑ": 0.61, "effective_density_of_conduction_states_at_300_K_per_cm3": 1.2e+19, "conduction_bottom_at": "Γ", "distance_to_the_next_conduction_band_eV": 3.29, "hole_mass_mₑ": 3.4, "hole_masses_by_direction_mₑ": {"in the ab plane": 2.6, "along c": 9.6}, "hole_density_of_states_mass_mₑ": 3.8, "effective_density_of_valence_states_at_300_K_per_cm3": 1.9e+20, "valence_top_at": "Γ", "distance_to_the_next_valence_band_eV": 0.41}, "structure": {"cell": {"a": 7.341, "c": 7.108}, "sites": [["Ba", "3a", 0, 0, 0], ["Ge", "3b", 0, 0, 0.5], ["F", "18h", 0.1137, 0.8863, 0.6515]], "relaxed_in": "r²SCAN", "starting_structure": "a measured one from the Crystallography Open Database"}, "ground_state": {"method": "r²SCAN", "program": "dft", "energy_above_hull_meV_per_atom": 0, "magnetic_order": "none"}, "notes_on_the_results": {"on_the_method": {"known_error": "We have no test on bands as narrow as its holes', whose masses depend strongly on the functional, and whose real carriers often hop as small polarons, while in our tests the electrons' masses of 12 semiconductors were 8% off HSE06's."}}, "run_times": {"this_property": ["r²SCAN single point with band energies, 3 runs (8 atoms, 100 k-points): from 5 s (bands at 72 k-points) to 9 s (bands at 129 k-points) on 4 vCPUs, summing to 20 s.", "r²SCAN single point with band energies, 2 runs (8 atoms, 100 k-points, bands at 320 k-points): 4 to 5 s each on 16 vCPUs (AMD EPYC).", "BoltzTraP2, band interpolation and Boltzmann transport (8 atoms, 4 bands, 241 irreducible k-points): 5 s on 4 vCPUs (Intel Xeon).", "Together these used 4.1 vCPU-minutes."]}}